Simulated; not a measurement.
{"molecule": "CoCl(NH2)", "what": "The cross section and rate for the ionisation of amidochlorocobalt by electrons, with its polarisability, in the gas", "formula": "H2ClCoN", "ligands": {"NH2": "amido"}, "about": "Each species is calculated as one molecule in vacuum, in its lowest form found. Molecules are chosen to fill series, and some have never been made.", "series": ["The ions of MCl(NH2), in the gas", "The ions of Co(NH2)X, in the gas", "The ions of CoClX, in the gas", "The ions of CoClₙ(NH2), in the gas", "The ions of CoCl₂₋ₙ(NH2)ₙ, in the gas"], "method": {"structure": "The lowest form found of the neutral, a quartet, from starts that the learned potential OrbMol-v2 proposed. It was relaxed in ωB97X-D3(BJ), in PySCF.", "cross_section": "The binary-encounter-Bethe (BEB) model of Kim and Rudd (Phys. Rev. A 50, 3954), a formula with no fitted constant, on the binding and kinetic energies of Hartree–Fock orbitals from PySCF 2.15.1. Those are in def2-TZVP. The level with the largest share (47%) of the orbital that ωB97X-D3(BJ)'s ion lacks is moved to ωB97M-V's vertical ionisation energy, as is any that lies above that, and the others keep Hartree–Fock's energies, which are often too deep. The rates depend strongly on those levels, so they're rougher than the peak. It's the total over all the ions that a collision gives, but leaves out excitation followed by autoionisation. Orbitals of like energies are listed together. Atoms beyond Ne have that basis uncontracted, and SBKJC core potentials, after Huo and Kim (Chem. Phys. Lett. 319, 576). Ionisation from those cores is left out.", "on_G₀W₀'s_levels": "The same sum, on ωB97X-D3(BJ)'s orbitals in that basis, with their binding energies from PySCF's G₀W₀ (density-fitted, by analytic continuation), and with no level moved. Each estimates a band of the photoelectron spectrum, without spin–orbit coupling, though beyond about 20 eV a real band often breaks up into satellites. Levels that DFT puts deeper than 40 eV only keep DFT's energies, and are marked so. A level's make-up is Löwdin's, in the free atoms' orbitals. Each spin has levels of its own, which only roughly stand for the ion's multiplets.", "dipole_and_polarisability": "ωB97M-V without its VV10 term, in PySCF, with all electrons in x2c-TZVPPall and diffuse functions. The polarisability is the electronic part alone, from the dipole in small static fields."}, "checks_against_measurements": ["On 1 measured peak cross section of a transition metal's compound, BEB on Hartree–Fock's levels is off by 0.30 Å² (2.0%), but that is too few to judge. BEB on G₀W₀'s levels is off by 9.7%.", "The rates, and the cross sections away from the peak, aren't checked.", "On 23 measured first photoelectron bands of transition metals' compounds (mostly closed shells), G₀W₀ is off by a mean of 0.25 eV (2.6%) and at most 0.7 eV, which passes the limit of 5% that was set beforehand. Their deeper levels aren't checked.", "On 16 measured polarisabilities (of hydrides, halides, three metallocenes and OsO4), ωB97M-V is off by a mean of 0.31 Å³ (3.6%), which passes the limit of 6% that was set beforehand, as do its trends. It had no case like this one, so this counts as unchecked."], "doubts": ["Some of these results are doubtful; see the notes after them."], "vertical_ionisation_energy_eV": {"ωB97M-V": 9.42, "PBE0-D3(BJ)": 9.19, "r²SCAN-D4": 8.96, "B2GP-PLYP-D3(BJ)": 9.46, "CCSD(T)": 9.43}, "Hartree–Fock_orbitals_[binding_eV,kinetic_eV,electrons]": [[10.4, 46.6, 1], [10.5, 39.5, 1], [11.6, 38.2, 1, "moved to the ionisation energy"], [11.7, 28.5, 1], [11.9, 23.7, 2], [12.9, 28.3, 2], [13.6, 60.1, 1], [14.6, 88.4, 1], [15.5, 150.9, 1], [16.4, 162.5, 1], [16.6, 62.7, 1], [17.6, 81.4, 1], [18.9, 218.5, 1], [19.3, 189.0, 1], [20.1, 187.0, 1], [20.1, 223.7, 1], [20.7, 220.4, 1], [28.3, 15.6, 1], [28.3, 17.4, 1], [29.7, 50.5, 2], [78.0, 114.0, 3], [87.9, 116.3, 3], [122.1, 60.1, 1], [130.3, 60.9, 1], [422.2, 601.9, 2]], "BEB_cross_section_Å²": {"10 eV": 0.039, "12 eV": 0.363, "15 eV": 1.51, "20 eV": 3.41, "30 eV": 5.99, "50 eV": 8.21, "70 eV": 8.75, "100 eV": 8.64, "200 eV": 7.16, "500 eV": 4.45, "1000 eV": 2.78}, "its_peak": {"eV": 78, "Å²": 8.77}, "BEB_rate_coefficient_for_Maxwellian_electrons_m³_per_s": {"kT = 2 eV": {"value": 2.3e-16, "with_the_methods'_highest_and_lowest_ionisation_energies": [2.3e-16, 2.6e-16]}, "kT = 3 eV": {"value": 1.9e-15, "with_the_methods'_highest_and_lowest_ionisation_energies": [1.9e-15, 2e-15]}, "kT = 5 eV": {"value": 1.2e-14, "with_the_methods'_highest_and_lowest_ionisation_energies": [1.2e-14, 1.3e-14]}, "kT = 10 eV": {"value": 6.2e-14, "with_the_methods'_highest_and_lowest_ionisation_energies": [6.2e-14, 6.3e-14]}}, "on_G₀W₀'s_levels": {"G₀W₀_levels_[binding_eV,kinetic_eV,electrons,make-up]": [[9.8, 65.6, 1, "76% N 2p"], [10.0, 49.2, 1, "72% N 2p"], [10.1, 94.9, 1, "66% Cl 3p, 32% Co 3d"], [10.8, 49.4, 1, "89% Cl 3p"], [11.1, 27.4, 1, "80% Cl 3p"], [11.1, 179.7, 1, "83% Co 3d"], [11.2, 36.1, 1, "80% Cl 3p"], [11.7, 67.2, 1, "58% Cl 3p, 20% Co 4s"], [11.8, 134.5, 1, "63% Co 3d, 33% Cl 3p"], [12.0, 52.8, 1, "64% Cl 3p"], [12.3, 75.0, 1, "44% N 2p, 22% Cl 3p"], [13.1, 181.3, 1, "81% Co 3d"], [13.1, 216.6, 1, "99% Co 3d"], [14.0, 221.8, 1, "100% Co 3d"], [14.2, 198.5, 1, "91% Co 3d"], [14.4, 55.9, 1, "58% N 2p"], [15.5, 126.0, 1, "53% Co 3d, 31% N 2p"], [16.6, 41.0, 1, "63% N 2p, 30% H 1s"], [16.7, 48.5, 1, "61% N 2p, 28% H 1s"], [23.8, 16.1, 2, "93% Cl 3s"], [26.4, 51.4, 2, "63% N 2s, 30% H 1s"], [68.5, 113.8, 3, "100% Co 3p", "DFT's"], [72.6, 115.3, 3, "100% Co 3p", "DFT's"], [106.8, 59.9, 1, "99% Co 3s", "DFT's"], [110.6, 60.5, 1, "99% Co 3s", "DFT's"], [391.8, 601.4, 2, "100% N 1s", "DFT's"]], "BEB_cross_section_Å²": {"10 eV": 0.00733, "12 eV": 0.418, "15 eV": 1.62, "20 eV": 3.61, "30 eV": 6.37, "50 eV": 8.85, "70 eV": 9.55, "100 eV": 9.58, "200 eV": 8.15, "500 eV": 5.16, "1000 eV": 3.24}, "its_peak": {"eV": 85, "Å²": 9.65}, "BEB_rate_coefficient_for_Maxwellian_electrons_m³_per_s": {"kT = 2 eV": 2.5e-16, "kT = 3 eV": 2e-15, "kT = 5 eV": 1.3e-14, "kT = 10 eV": 6.6e-14}, "agreement": "Its first level, at 9.84 eV, is 4% above ωB97M-V's vertical ionisation energy. Its peak is 10% above that on Hartree–Fock's levels, and its rate at kT = 3 eV is 6% above theirs."}, "in_ωB97M-V": {"dipole_moment_D": 3.3, "mean_polarisability_Å³": 8.13}, "atoms_in_ωB97X-D3(BJ)_Å": "Co 0.000 0.000 0.000; Cl -1.609 1.375 -0.374; N 1.346 -1.154 0.307; H 1.433 -2.075 -0.098; H 2.135 -0.984 0.914", "notes_on_the_results": {"doubts": ["In r²SCAN-D4 and B2GP-PLYP-D3(BJ), CoCl(NH2) slid away from the electronic state that it started in."]}, "run_times": ["ωB97X-D3(BJ) relaxations of a neutral species, with its vibrations, and its single points in four functionals and with spin–orbit coupling, and its ions at that structure, its Hartree–Fock orbitals and its dipole in small fields, in PySCF (5 atoms): 779 s on 4 vCPUs (AMD EPYC).", "ωB97X-D3(BJ) single points of a neutral and its cation, with the neutral's Hartree–Fock orbitals and G0W0 levels, in PySCF (5 atoms): 70 s on 4 vCPUs (AMD EPYC)."]}